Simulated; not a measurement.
{"formula": "AlP", "space_group": "F-43m", "property": "the optical frequencies, with the atoms that move in each", "method": {"name": "lattice dynamics at Γ, starting from the crystal as relaxed in PBEsol", "program": "our DFT code", "run_in": "PBEsol", "as_run": ["Our DFT code calculated the vibrations at Γ by perturbation theory in PBEsol, for the relaxed crystal."], "in_general": "The harmonic frequencies at the zone centre of the primitive cell are calculated in the ground state's own method and magnetic order, for a metal or an insulator. They leave out the longitudinal shift, anharmonicity and the rest of the zone, so they can't show that a crystal is stable. Against 15 or more crystals' measurements, r²SCAN's and HSE06's highest frequency was typically 2 or 3% off, more if soft. Our DFT code gives the force constants, or VASP the forces on displaced atoms, from which our own scripts take them. The scripts impose the crystal's symmetry and the acoustic sum rule, and find the modes."}, "notes": ["Our DFT code calculated the vibrations at Γ by perturbation theory in PBEsol, for the relaxed crystal."], "values": {"lowest_optical_vibration_at_Γ_in_cm⁻¹": 434, "highest_vibration_at_Γ_without_the_longitudinal_shift_in_cm⁻¹": 434}, "structure": {"cell": {"a": 5.471}, "sites": [["Al", "4a", 0, 0, 0], ["P", "4c", 0.25, 0.25, 0.25]], "relaxed_in": "PBEsol", "starting_structure": "a measured one from the Crystallography Open Database"}, "notes_on_the_results": {"notes": ["Optical vibrations at Γ in cm⁻¹: 434 (×3). Its kinetic energy is 53% Al and 47% P. In a polar crystal these are the transverse frequencies.", "Each element's frequency in cm⁻¹, if one of its atoms moved in every primitive cell, all in step, with the other atoms held, as a root mean square over sites and directions: Al 317 and P 296. That leaves out the forces between an atom and its own copies, the nearest 3.9 Å away, so an atom that moved alone could be far faster. The root mean square of all the frequencies at Γ, with the three acoustic ones as zero, is 307 cm⁻¹."]}, "run_times": {"this_calculation": ["Our DFT code, PBEsol DFPT Γ-point phonons with their ground state (2 atoms, 6×6×6 k-mesh): 2 s on 4 vCPUs (Intel Xeon)."]}}